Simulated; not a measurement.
{"formula": "MgVO3", "space_group": "Cmcm", "property": "relaxed structure and formation energy", "method": {"name": "r²SCAN+U (U = 1 eV on V)", "program": "dft", "known_error": "On oxides and halides with a U in our tests, it missed measured formation enthalpies by 0.03 eV per atom and volumes by 1% on average. Its competing phases and elements may have used one too. Put on one zero, their energies agreed within 0.13 meV per atom in nine of ten, but about one magnetic run in fifty ended in another state."}, "notes": ["A learned potential took the relaxation's first steps, and DFT finished it. No distortion of lower symmetry was looked for, except any that an order of spins or orbitals brings, so the crystal may be unstable against one.", "The hull is built from a list of measured and predicted phases of these elements, in the same method. Most of those were relaxed by a learned potential and then loosely by DFT, which in a few left the potential's cell as it was.", "The energies of the metals with a U, and of O₂, F₂ and Cl₂, each have a shift that is fitted to measured formation enthalpies.", "A label such as O1 counts that element's sites, in the structure's order.", "The formation energy is relative to hcp Mg, V's fitted energy and O₂'s fitted energy.", "Its gap is called direct or indirect in the zone of the magnetic cell, which is twice as large as the crystal's primitive cell and folds its bands.", "In our tests on six oxides and oxyhalides of Ti or V with one d electron, the gap in r²SCAN with a U was 0.1 to 0.7 eV too narrow in three, but about 0.8 too wide in the three whose measured gaps are only 0.1 to 0.2 eV.", "r²SCAN+U can choose the wrong magnetic order, or give one to a crystal that really has none.", "A U can give moments to a compound with one d electron that really has none, as it does the metal SrVO₃, and VO₂, whose ions really pair."], "caution": "Some of these results are doubtful; see the notes after them.", "structure": {"cell": {"a": 5.258, "b": 10.104, "c": 5.229}, "sites": [["Mg", "4c", 0, 0.0743, 0.25], ["V", "4c", 0, 0.4294, 0.25], ["O", "4c", 0, 0.2663, 0.25], ["O", "8e", 0.2623, 0, 0]], "relaxed_in": "r²SCAN+U (U = 1 eV on V)", "before_relaxation": {"source": "a measured one from the Crystallography Open Database", "space_group": "Cmc2_1", "cell": {"a": 5.243, "b": 10.028, "c": 5.29}, "sites": [["Mg", "4a", 0, 0.0733, 0], ["V", "4a", 0, 0.4314, 0.011], ["O", "4a", 0, 0.267, 0.025], ["O", "8b", 0.2383, 0.495, 0.764]]}}, "values": {"formation_energy_eV_per_atom": -2.749, "energy_above_hull_meV_per_atom": 0, "band_gap_eV": 2.53, "gap_is_direct": true, "least_direct_gap_eV": 2.53, "density_g_per_cm3": 2.95, "volume_Å3_per_atom": 13.89, "magnetic_order": "antiferromagnetic", "kind_of_order_is_decided_in_this_method": false, "net_moment_μB_per_formula_unit": 0.0, "dimensions_of_bonding": 3, "is_polar": false, "nearest_neighbours_Å": {"V–O": 1.65, "Mg–O": 1.94}, "neighbours": {"Mg": "5 O (1 at 1.94 and 4 at 2.04 Å) [MgO₅ square pyramid]", "V": "5 O (1 at 1.65 and 4 at 1.94 Å) [VO₅ square pyramid]", "O1": "1 V at 1.65 Å and 1 Mg at 1.94 Å", "O2": "2 V at 1.94 Å and 2 Mg at 2.04 Å"}, "shortest_distances_of_other_pairs_Å": {"V–V": 2.98, "Mg–V": 3.01, "Mg–Mg": 3.02}, "lowest_mixture_of_other_formulas": [{"formula": "Mg3V2O8", "space_group": "Cmce", "share_of_atoms": 0.65, "formation_energy_eV_per_atom": -2.774, "structure_is_from": "the Materials Project"}, {"formula": "MgV2O4", "space_group": "I4_1/a", "share_of_atoms": 0.35, "formation_energy_eV_per_atom": -2.7, "structure_is_from": "the Materials Project"}], "energy_above_that_mixture_meV_per_atom": -1}, "measured": ["Measured at an unlisted temperature, in space group Cmc2_1: a = 5.243 Å, b = 10.028 Å and c = 5.290 Å (Bouloux et al., Journal of Solid State Chemistry, 1976; COD 9009749). The relaxed volume is 0.1% smaller. The relaxed crystal is more symmetric than the measured one: its cell's shape differs by strains of up to 1.1%, and its atoms are displaced by up to 0.07 Å.", "The measured Néel temperature is 5.2 ± 0.5 K, by electron spin resonance and susceptibility, for the crystal whose published structure has space group Cmc2_1 (Choukroun et al., The European Physical Journal B, 2000).", "Measured on MgVO3 (Cmmm): volume 13.88 Å³/atom (diffraction)."], "notes_on_the_results": {"notes": ["The crystal's relaxation began in space group Cmc2_1 with 10 atoms in the primitive cell, and ended within 0.03 Å of the higher symmetry of space group Cmcm.", "Through its 5 O, Mg shares edges with 2 Mg and 2 V, and corners with 5 V. Through its 5 O, V shares edges with 2 Mg and 2 V, and corners with 5 Mg.", "Another structure of this formula, one built by analogy with a form of MgMnO₃, in space group R-3, lies 45 meV per atom above the crystal.", "The relaxed crystal is itself among the listed phases, one from the Materials Project, and the Materials Project or the COD lists a sample in its space group.", "The magnetic order is undecided, since the lowest states are too close to rank with confidence.", "The gap depends on the order: in r²SCAN+U and on the same k-points, another state, with a net moment of 1.0 μB per formula unit, has a gap that is 0.14 eV narrower.", "Occupations of the d shells' natural orbitals, out of 1 for each spin, with U = 1 eV on V: V, majority 0.99, 0.33, 0.30, 0.28, 0.26 and minority 0.28, 0.25, 0.24, 0.23, 0.08.", "The electrons with a U may settle in several states, and this is the lowest that a search found in this cell."]}, "run_times": {"relaxation_and_ground_state": ["r²SCAN+U single point, 13 runs: from 4 s (10 atoms, 72 k-points, light settings) to 12 s (10 atoms, 72 k-points, spin-polarised) on 4 vCPUs (AMD EPYC), summing to 1.9 min.", "r²SCAN+U single point, 6 runs (spin-polarised, light settings): from 7 s (20 atoms, 48 k-points) to 37 s (40 atoms, 48 k-points) on 16 vCPUs (AMD EPYC), summing to 84 s.", "r²SCAN+U search for the lowest filling of the orbitals, 2 runs (spin-polarised, light settings): 7 s (20 atoms, 8 k-points) and 8 s (10 atoms, 3×3×3 k-mesh) on 4 vCPUs (AMD EPYC).", "r²SCAN+U relaxation (10 atoms, 72 k-points, spin-polarised, 7 steps): 19 s on 4 vCPUs (AMD EPYC).", "r²SCAN+U relaxation, 4 runs (spin-polarised): from 10 s (10 atoms, 300 k-points, 2 steps) to 28 s (20 atoms, 144 k-points, 2 steps) on 16 vCPUs (AMD EPYC), summing to 67 s.", "r²SCAN+U single point with band energies, 2 runs (20 atoms, 144 k-points, spin-polarised): 23 s (bands at 27 k-points) and 35 s (bands at 90 k-points) on 16 vCPUs (AMD EPYC).", "Together these used 65 vCPU-minutes."]}}